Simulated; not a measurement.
{"formula": "CdGa2Se3S", "space_group": "P1", "property": "relaxed structure and formation energy", "method": {"name": "r²SCAN+rVV10", "program": "dft"}, "notes": ["A learned potential took the relaxation's first steps, and DFT finished it. No distortion of lower symmetry was looked for, except any that an order of spins or orbitals brings, so the crystal may be unstable against one.", "The hull is built from a list of measured and predicted phases of these elements, in the same method. Most of those were relaxed by a learned potential and then loosely by DFT, which in a few left the potential's cell as it was.", "A label such as Ga1 counts that element's sites, in the structure's order.", "The formation energy is relative to hcp Cd, α-Ga, trigonal Se and orthorhombic S₈.", "Our list of phases has no other structure of this formula, so none was compared.", "The gap in r²SCAN+rVV10 is typically 20 to 30% too narrow, by our tests."], "structure": {"cell": {"a": 5.689, "b": 5.741, "c": 6.632, "alpha": 115.45, "beta": 114.57, "gamma": 90.68}, "sites": [["Cd", "1a", 0, 0, 0], ["Ga", "1a", 0.247, 0.7364, 0.4914], ["Ga", "1a", 0.4892, 0.4904, -0.0013], ["Se", "1a", 0.1112, 0.5757, 0.7169], ["Se", "1a", 0.5972, 0.1299, 0.7176], ["Se", "1a", 0.8593, 0.8704, 0.2773], ["S", "1a", 0.3916, 0.3996, 0.2633]], "relaxed_in": "r²SCAN+rVV10", "before_relaxation": {"source": "a calculated one from the Open Quantum Materials Database", "space_group": "P1", "cell": {"a": 5.778, "b": 5.834, "c": 6.741, "alpha": 115.52, "beta": 114.18, "gamma": 90.87}, "sites": [["Cd", "1a", 0, 0, 0], ["Ga", "1a", 0.2488, 0.7364, 0.4928], ["Ga", "1a", 0.491, 0.4914, 0.0008], ["Se", "1a", 0.1157, 0.577, 0.7205], ["Se", "1a", 0.5992, 0.1291, 0.7199], ["Se", "1a", 0.863, 0.8688, 0.2792], ["S", "1a", 0.3896, 0.4003, 0.2623]]}}, "values": {"formation_energy_eV_per_atom": -0.757, "energy_above_hull_meV_per_atom": 3, "cohesive_energy_eV_per_atom": 3.41, "band_gap_eV": 2.11, "gap_is_direct": true, "least_direct_gap_eV": 2.11, "density_g_per_cm3": 5.0, "volume_Å3_per_atom": 24.72, "magnetic_order": "none", "dimensions_of_bonding": 3, "is_polar": true, "nearest_neighbours_Å": {"Ga–S": 2.29, "Ga–Se": 2.41, "Cd–S": 2.54}, "neighbours": {"Cd": "1 S at 2.54 Å and 3 Se at 2.64 Å [CdSSe₃ tetrahedron, angles 106 to 113°]", "Ga1 and Ga2": "1 S at 2.29 Å and 3 Se at 2.41 to 2.42 Å [GaSSe₃ tetrahedron, angles 103 to 121°]", "Se1, Se2 and Se3": "2 Ga at 2.41 to 2.42 Å and 1 Cd at 2.64 Å", "S": "2 Ga at 2.29 Å (112° apart) and 1 Cd at 2.54 Å"}, "shortest_distances_of_other_pairs_Å": {"Ga–Ga": 3.79, "Cd–Ga": 3.83}, "lowest_mixture_of_other_formulas": [{"formula": "CdGa2Se4", "space_group": "I-4", "share_of_atoms": 0.75, "formation_energy_eV_per_atom": -0.733, "structure_is_from": "the Materials Project"}, {"formula": "CdGa2S4", "space_group": "I-4", "share_of_atoms": 0.25, "formation_energy_eV_per_atom": -0.842, "structure_is_from": "the Materials Project"}], "energy_above_that_mixture_meV_per_atom": 3}, "notes_on_the_results": {"notes": ["Through its 3 Se and 1 S, Cd shares corners with 8 Ga. Through its 3 Se and 1 S, each Ga shares corners with 4 Cd and 4 Ga (Ga–S/Se–Ga 109 to 112°).", "No moments survive from a start with parallel spins.", "The band gap is direct, at Γ."], "on_the_method": {"known_error": "On compounds with a large volume per atom in our tests, it missed measured formation enthalpies by 0.06 eV per atom and volumes by 1.7% on average. Its competing phases and elements may have used any of our builds. Put on one zero, their energies agreed within 0.13 meV per atom in nine of ten, but about one magnetic run in fifty ended in another state."}}, "run_times": {"relaxation_and_ground_state": ["The learned potential PET-MAD, first guess at the structure, which DFT may not use (7 atoms): 12 s on 4 vCPUs (AMD EPYC).", "r²SCAN+rVV10 single point (7 atoms, 4×4×4 k-mesh, spin-polarised): 40 s on 4 vCPUs (Intel Xeon).", "r²SCAN+rVV10 single point (7 atoms, 280 k-points): 20 s on 16 vCPUs (Intel Xeon).", "r²SCAN+rVV10 relaxation (7 atoms, 4×4×4 k-mesh, 6 steps): 11 s on 16 vCPUs (Intel Xeon).", "r²SCAN+rVV10 single point with band energies (7 atoms, 4×4×4 k-mesh, bands at 202 k-points): 16 s on 16 vCPUs (Intel Xeon).", "r²SCAN+rVV10 single point with band energies (7 atoms, 4×4×4 k-mesh, bands at 7 k-points): 24 s on 4 vCPUs (Intel Xeon).", "Together these used 18 vCPU-minutes."]}}